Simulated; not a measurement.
{"material": "amorphous SiO₂/largely crystalline HfO₂ with an oxide layer of 50% Al and 50% Y", "family": "dipole layers between amorphous silica and largely crystalline hafnia", "design": {"dopant": "Y", "codopant": "Al", "share": 50}, "added_cations_1e14_per_cm2": {"Al": 3.63, "Y": 3.63}, "method": "Learned potentials made this structure. NEP89 quenched the two films, and PET-MAD relaxed them, and then, with every mass set to 25 u, melted the middle of the stack at 5000 K, held it at 3200 K for 4.5 ps, cooled it to 1400 K in 9 ps and then to 100 K, and relaxed it. r²SCAN at 500 eV (PAW, Γ point, dipole correction) then relaxed it for up to 12 steps, towards 0.12 eV/Å. Atoms tagged 0 stayed where the potentials put them, and those tagged 2 moved as one body. The undoped stacks' and crystalline oxides' values were calculated beforehand in the DFT code, with the same PAW files. A threshold shift is the vacuum step of a blank, which is the same stack with a layer of HfO₂, less this stack's.", "check_against_measurements": "This method missed its check: for six elements, differences between mean shifts were 0.32 V off, where 0.25 was allowed and predicting no change gives 0.44. That supports a large change's direction, and not its size. The other quantities are unchecked. Measured with Al alone, in other stacks: +40 mV for each 10¹⁴/cm² (Suarez-Segovia et al., IEEE Electron Device Letters), and +0.12 V for 0.56 nm of its oxide (Zheng et al., IEEE Transactions on Electron Devices, 2022). Measured with Y alone, in other stacks: −0.14 V for 0.1 nm of its oxide, and −0.22 V for 0.7 nm (Zheng et al., IEEE Transactions on Electron Devices, 2022).", "limits": "There is no silicon channel, gate metal or fixed charge, and the layer was put at the interface by hand. The potentials have no explicit long-range electrostatics. PET-MAD's energies favour large dipoles more than r²SCAN's do, so it probably exaggerates differences between layers. The slab's free faces can set its gap. The melt's height is fixed by an assumed volume for each oxide, which the added thickness mostly repeats.", "note": "This is one small glass. Its step scatters from glass to glass by 0.6 to 1.2 V, depending on the layer, so only the mean of many is a prediction. A state's shares are as the DFT code divides it among the atoms, and another division would give other shares.", "zero_of_the_shifts": "The blank only adds HfO₂ to HfO₂, which should shift nothing, yet its vacuum step lies 0.26 ± 0.05 V from that of the stack with no layer, for an unknown cause. So the zero of these shifts is unsure by about that much, and those from the blank were mostly more negative than the measured ones. This layer's mean shift is negative from the blank and positive from the stack with no layer, so the calculation doesn't show which way it moves a threshold.", "threshold_shift_of_all_cells_V": {"mean": -0.181, "standard_error": 0.07, "cells": 128, "mean_from_the_stack_with_no_layer": 0.084}, "r2SCAN": {"vacuum_step_hafnia_less_silica_eV": -2.619, "slab_gap_eV": 3.485, "highest_filled_state_shares": {"Si": 0.03, "O": 0.95, "Hf": 0.0, "Al": 0.0, "Y": 0.01}, "lowest_empty_state_shares": {"Si": 0.0, "O": 0.39, "Hf": 0.61, "Al": 0.0, "Y": 0.0}, "threshold_shift_V": 1.093, "largest_force_left_eV_per_angstrom": 0.101, "dopants": {"Al": {"effective_coordination_number": 4.11, "oxygen_bond_angstrom": 1.771, "share_of_its_oxygens_on_Si": 0.08, "share_of_its_oxygens_on_Hf": 0.58}, "Y": {"effective_coordination_number": 5.62, "oxygen_bond_angstrom": 2.258, "share_of_its_oxygens_on_Si": 0.47, "share_of_its_oxygens_on_Hf": 0.32}}, "Si_O_Si_bridges": 41, "oxygens_on_one_Si": 14, "O_O_bonds": 0}, "structure_from_the_learned_potentials": {"cell_angstrom": [10.5, 10.5, 29.0], "elements": "Si Si O O Si O Si O Si Si O O O O O O Si O O Si O O Si O O O O O Si O O O O Si O O Si Si O O Si O Si Si O O Si Si O O O O O O Si O O O O O O O Si O O Si O Si Si O O Si O O O Hf Hf O Hf Hf O Hf Hf O O O O O O Hf O O O O O O O O O Hf Hf O O O Hf Hf O O O Hf O O O O Hf O Hf O O Hf Hf O Hf Hf Hf Hf O O O O O Hf O Hf O O O O O Hf O O O Hf O O Al Y Y O O Al O Y O O Al O Al O O O O Y", "tags": "10101111000111100010000110110000000110011110001110101001110001100001000111221222111212212211122122212112111212222121112212112121112222112121112211111111111111111111", "positions_angstrom": [[1.428, 3.994, 12.792], [3.743, 7.962, 6.218], [9.445, 5.835, 16.065], [6.683, 7.696, 8.113], [10.008, 4.994, 10.832], [1.348, 7.959, 9.488], [6.49, 0.508, 15.677], [2.705, 5.616, 9.274], [7.82, 4.75, 7.271], [2.595, 2.684, 7.548], [5.491, 1.182, 6.384], [4.206, 7.472, 15.362], [6.636, 6.71, 15.993], [6.418, 5.4, 13.027], [5.967, 10.013, 10.638], [7.615, 5.301, 8.79], [2.109, 6.927, 8.528], [10.08, 1.79, 8.384], [6.312, 6.518, 10.592], [6.416, 6.373, 8.998], [4.412, 10.348, 8.346], [3.906, 3.559, 7.867], [4.159, 0.345, 6.81], [8.066, 7.315, 12.284], [9.791, 8.052, 14.799], [9.396, 4.462, 7.108], [5.184, 3.033, 12.662], [4.296, 1.498, 10.64], [6.806, 7.455, 6.501], [1.114, 6.364, 7.396], [6.284, 1.548, 8.881], [2.072, 2.208, 8.984], [2.573, 7.153, 5.366], [4.028, 4.717, 8.988], [5.128, 5.672, 8.335], [10.447, 3.608, 10.088], [10.224, 7.924, 9.58], [6.64, 1.864, 7.315], [7.368, 5.939, 6.246], [2.591, 3.181, 11.926], [5.739, 7.964, 15.43], [0.676, 5.2, 11.932], [10.351, 10.28, 11.647], [9.496, 8.738, 6.573], [3.752, 9.564, 5.918], [1.523, 3.654, 6.874], [5.933, 3.947, 13.792], [0.549, 2.154, 9.621], [4.519, 4.108, 10.39], [0.493, 5.216, 5.178], [8.476, 4.853, 11.467], [6.892, 3.44, 7.038], [0.773, 9.654, 12.819], [9.544, 8.254, 8.134], [1.056, 6.641, 5.804], [9.89, 6.381, 9.977], [9.8, 9.074, 10.639], [8.975, 0.344, 12.327], [3.296, 7.754, 7.782], [2.926, 1.389, 6.657], [8.011, 1.134, 6.918], [0.512, 0.981, 10.742], [4.113, 2.91, 11.421], [10.473, 7.84, 5.621], [5.292, 7.533, 5.886], [9.605, 1.288, 6.89], [10.063, 10.273, 6.508], [5.231, 0.543, 9.655], [0.107, 3.94, 6.17], [7.954, 8.522, 6.031], [10.096, 2.412, 5.782], [7.32, 5.986, 11.749], [2.724, 7.656, 18.612], [0.452, 2.324, 20.218], [1.862, 4.036, 22.005], [8.582, 0.534, 23.387], [7.103, 2.308, 18.167], [4.581, 7.54, 21.811], [3.335, 0.537, 23.396], [5.996, 2.286, 22.286], [8.546, 5.76, 19.753], [1.536, 9.271, 18.064], [3.868, 2.767, 16.679], [9.833, 4.039, 21.801], [0.308, 0.508, 17.881], [9.832, 0.537, 21.804], [4.631, 2.29, 23.763], [5.481, 9.213, 20.145], [4.581, 0.54, 21.808], [0.749, 5.787, 22.286], [0.41, 4.303, 18.066], [3.102, 10.228, 18.752], [8.146, 7.726, 18.105], [9.83, 7.538, 21.802], [1.862, 7.538, 22.006], [7.332, 3.44, 14.378], [9.88, 2.289, 23.761], [7.44, 9.288, 23.81], [7.439, 5.782, 23.815], [6.769, 9.148, 18.457], [5.996, 9.287, 22.288], [7.684, 1.121, 16.636], [5.754, 3.839, 17.961], [2.189, 2.287, 23.822], [1.766, 5.821, 18.358], [9.878, 0.618, 19.705], [3.285, 4.719, 17.184], [2.19, 9.287, 23.821], [8.417, 9.597, 19.661], [3.334, 7.537, 23.398], [7.111, 0.536, 21.995], [4.581, 4.044, 21.811], [1.861, 0.537, 22.008], [0.522, 9.287, 20.014], [0.748, 2.286, 22.29], [8.511, 2.143, 19.558], [9.491, 7.57, 19.639], [5.74, 5.743, 20.088], [9.88, 9.283, 23.761], [8.585, 7.533, 23.387], [9.7, 4.04, 19.683], [7.438, 2.284, 23.81], [4.476, 0.686, 19.69], [4.343, 7.319, 19.741], [0.748, 9.286, 22.29], [3.275, 5.69, 15.351], [7.112, 4.037, 21.996], [1.584, 6.251, 16.278], [2.222, 1.947, 16.229], [5.781, 2.382, 20.209], [7.108, 7.534, 22.003], [3.334, 4.036, 23.397], [9.88, 5.784, 23.758], [8.584, 4.034, 23.386], [0.543, 5.825, 20.13], [3.661, 2.397, 18.741], [4.631, 5.787, 23.773], [3.226, 5.494, 19.768], [2.188, 5.787, 23.817], [4.59, 4.008, 19.658], [0.236, 7.469, 18.021], [10.331, 0.479, 15.052], [4.633, 9.289, 23.767], [5.994, 5.784, 22.294], [0.257, 3.01, 13.238], [1.257, 8.913, 16.079], [0.135, 7.264, 16.173], [8.142, 6.653, 14.416], [7.048, 5.83, 18.02], [9.991, 2.798, 15.934], [6.142, 9.411, 16.298], [0.542, 1.455, 16.312], [6.024, 0.559, 18.468], [9.016, 1.971, 14.014], [8.372, 3.964, 17.84], [4.793, 4.214, 15.001], [9.74, 4.262, 16.721], [6.415, 8.236, 14.006], [0.38, 9.44, 14.524], [2.25, 4.84, 13.931], [6.993, 0.437, 14.168], [5.204, 1.449, 16.016], [5.527, 7.554, 18.208], [7.174, 9.524, 12.344]]}, "structure_after_r2SCAN": {"cell_angstrom": [10.5, 10.5, 29.0], "elements": "Si Si O O Si O Si O Si Si O O O O O O Si O O Si O O Si O O O O O Si O O O O Si O O Si Si O O Si O Si Si O O Si Si O O O O O O Si O O O O O O O Si O O Si O Si Si O O Si O O O Hf Hf O Hf Hf O Hf Hf O O O O O O Hf O O O O O O O O O Hf Hf O O O Hf Hf O O O Hf O O O O Hf O Hf O O Hf Hf O Hf Hf Hf Hf O O O O O Hf O Hf O O O O O Hf O O O Hf O O Al Y Y O O Al O Y O O Al O Al O O O O Y", "tags": "10101111000111100010000110110000000110011110001110101001110001100001000111221222111212212211122122212112111212222121112212112121112222112121112211111111111111111111", "positions_angstrom": [[1.452, 4.018, 12.736], [3.743, 7.962, 6.218], [9.531, 5.917, 15.931], [6.683, 7.696, 8.113], [10.025, 4.996, 10.799], [1.35, 7.959, 9.494], [6.518, 0.568, 15.526], [2.704, 5.616, 9.279], [7.82, 4.75, 7.271], [2.595, 2.684, 7.548], [5.491, 1.182, 6.384], [4.248, 7.558, 15.2], [6.672, 6.786, 15.873], [6.456, 5.413, 12.99], [5.984, 10.005, 10.592], [7.615, 5.301, 8.79], [2.109, 6.927, 8.528], [10.08, 1.79, 8.384], [6.314, 6.524, 10.59], [6.416, 6.373, 8.998], [4.412, 10.348, 8.346], [3.906, 3.559, 7.867], [4.159, 0.345, 6.81], [8.14, 7.29, 12.203], [9.833, 8.149, 14.698], [9.396, 4.462, 7.108], [5.213, 3.044, 12.634], [4.306, 1.496, 10.631], [6.806, 7.455, 6.501], [1.114, 6.364, 7.396], [6.284, 1.548, 8.881], [2.072, 2.208, 8.984], [2.573, 7.153, 5.366], [4.028, 4.717, 8.988], [5.128, 5.672, 8.335], [10.461, 3.608, 10.068], [10.226, 7.921, 9.566], [6.64, 1.864, 7.315], [7.368, 5.939, 6.246], [2.615, 3.184, 11.906], [5.782, 8.03, 15.289], [0.706, 5.229, 11.883], [10.394, 10.285, 11.59], [9.496, 8.738, 6.573], [3.752, 9.564, 5.918], [1.523, 3.654, 6.874], [5.966, 3.973, 13.742], [0.558, 2.159, 9.601], [4.539, 4.112, 10.383], [0.493, 5.216, 5.178], [8.496, 4.826, 11.436], [6.892, 3.44, 7.038], [0.853, 9.659, 12.724], [9.544, 8.254, 8.134], [1.056, 6.641, 5.804], [9.885, 6.379, 9.949], [9.79, 9.076, 10.619], [9.037, 0.365, 12.285], [3.296, 7.754, 7.782], [2.926, 1.389, 6.657], [8.011, 1.134, 6.918], [0.553, 0.98, 10.705], [4.136, 2.91, 11.401], [10.473, 7.84, 5.621], [5.292, 7.533, 5.886], [9.605, 1.288, 6.89], [10.063, 10.273, 6.508], [5.229, 0.544, 9.638], [0.107, 3.94, 6.17], [7.954, 8.522, 6.031], [10.096, 2.412, 5.782], [7.353, 5.974, 11.702], [2.756, 7.76, 18.507], [0.494, 2.441, 20.062], [1.902, 4.154, 21.842], [8.621, 0.653, 23.224], [7.162, 2.405, 17.956], [4.62, 7.659, 21.649], [3.374, 0.655, 23.234], [6.035, 2.405, 22.124], [8.602, 5.873, 19.608], [1.6, 9.371, 17.921], [3.915, 2.868, 16.517], [9.872, 4.157, 21.638], [0.379, 0.603, 17.736], [9.871, 0.656, 21.642], [4.67, 2.408, 23.6], [5.549, 9.323, 19.991], [4.62, 0.659, 21.646], [0.788, 5.905, 22.124], [0.459, 4.408, 17.92], [3.185, 10.316, 18.585], [8.185, 7.831, 17.961], [9.869, 7.656, 21.639], [1.901, 7.657, 21.844], [7.338, 3.442, 14.359], [9.919, 2.408, 23.598], [7.479, 9.406, 23.648], [7.478, 5.901, 23.653], [6.818, 9.264, 18.288], [6.035, 9.405, 22.126], [7.738, 1.133, 16.49], [5.806, 3.935, 17.796], [2.228, 2.405, 23.659], [1.823, 5.92, 18.219], [9.932, 0.728, 19.541], [3.323, 4.809, 17.055], [2.229, 9.406, 23.658], [8.478, 9.714, 19.496], [3.373, 7.655, 23.236], [7.15, 0.655, 21.832], [4.62, 4.163, 21.648], [1.9, 0.655, 21.846], [0.576, 9.397, 19.871], [0.788, 2.405, 22.127], [8.56, 2.23, 19.359], [9.532, 7.693, 19.481], [5.798, 5.851, 19.928], [9.92, 9.401, 23.598], [8.624, 7.652, 23.225], [9.74, 4.15, 19.519], [7.477, 2.403, 23.647], [4.532, 0.802, 19.527], [4.401, 7.432, 19.581], [0.787, 9.404, 22.127], [3.318, 5.774, 15.224], [7.151, 4.155, 21.834], [1.657, 6.376, 16.155], [2.277, 2.03, 16.077], [5.837, 2.503, 20.056], [7.147, 7.653, 21.84], [3.373, 4.155, 23.235], [9.919, 5.902, 23.595], [8.623, 4.152, 23.223], [0.598, 5.928, 19.983], [3.722, 2.497, 18.591], [4.67, 5.906, 23.61], [3.289, 5.595, 19.612], [2.227, 5.906, 23.655], [4.642, 4.114, 19.488], [0.278, 7.579, 17.878], [10.394, 0.548, 14.932], [4.672, 9.408, 23.604], [6.033, 5.903, 22.131], [0.271, 3.049, 13.179], [1.33, 9.006, 15.95], [0.196, 7.363, 16.046], [8.211, 6.726, 14.322], [7.09, 5.93, 17.89], [10.008, 2.854, 15.841], [6.156, 9.486, 16.155], [0.601, 1.541, 16.169], [6.074, 0.675, 18.321], [9.027, 2.003, 13.917], [8.421, 4.082, 17.696], [4.818, 4.279, 14.926], [9.796, 4.344, 16.579], [6.494, 8.293, 13.887], [0.445, 9.513, 14.416], [2.269, 4.867, 13.874], [7.008, 0.494, 14.02], [5.265, 1.54, 15.895], [5.568, 7.675, 18.05], [7.249, 9.536, 12.219]]}, "run_times": ["melt and quench of 2 cells with the learned potential PET-MAD, 64 runs (164 atoms): 1,967 to 5,320 s each on 4 vCPUs (AMD EPYC, Intel Xeon).", "r²SCAN relaxation, 128 runs (164 atoms): 101 to 835 s each on 16 vCPUs (AMD EPYC, Intel Xeon).", "HSE06 single point, 4 runs (164 atoms): 487 to 615 s each on 16 vCPUs (AMD EPYC)."]}